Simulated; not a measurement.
{"formula": "Sc4CoPdCu2", "space_group": "R-3m", "property": "magnetic moments under pressure", "method": {"name": "r²SCAN, from cells of slightly less and more volume with the shape and atoms relaxed, at 0 K", "program": "dft", "known_error": "In our tests of r²SCAN on three strongly magnetic metals, the net moment's fall with pressure was within 12% of the measured one in two of them, but three times too small in YFe₂, and in 29 crystals whose d ln m/d ln V was 1 or more, another meta-GGA found no magnetic order in half, and typically differed by a factor of two in the rest."}, "notes": ["The remaining notes are on the crystal's structure and ground state.", "r²SCAN puts the magnetic metals Cr, Fe and Co too low in energy beside many of their compounds, so one that has been made can seem unstable, most of all where that element is among its competing phases.", "r²SCAN can give a metal moments that are too large, or that the real one lacks, and can choose the wrong order."], "values": {"log_moment_slope_with_log_volume": 1.93, "hydrostatic_bulk_modulus_GPa": 100}, "structure": {"cell": {"a": 4.57, "c": 22.407}, "sites": [["Sc", "6c", 0, 0, 0.122], ["Sc", "6c", 0, 0, 0.3724], ["Co", "3a", 0, 0, 0], ["Pd", "3b", 0, 0, 0.5], ["Cu", "6c", 0, 0, 0.2521]], "relaxed_in": "r²SCAN", "starting_structure": "a calculated one from the Alexandria database"}, "ground_state": {"method": "r²SCAN", "program": "dft", "energy_above_hull_meV_per_atom": 27, "magnetic_order": "antiferromagnetic"}, "notes_on_the_results": {"notes": ["With 2% less and more volume (steps of 0.02 in ln V), and the shape and atoms relaxed, in the same magnetic order, the pressure changes by +2.08 and −1.92 GPa, which is a bulk modulus of 100 GPa. Each 1% of volume changes a by 0.33% and c by 0.35%.", "The integral of the spin density's size, which is 0.32 μB per atom, changes by −3.96% when squeezed and by +3.76% when stretched, so d ln m/d ln V is 1.93."]}, "run_times": {"this_property": ["r²SCAN relaxation in a fixed cell, 5 runs (16 atoms, 432 k-points, spin-polarised): from 26 s (1 step) to 71 s (4 steps) on 16 vCPUs, summing to 3.8 min."]}}